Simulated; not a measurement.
{"formula": "BaRuIrO6", "space_group": "P312", "property": "a calculation that gave no result", "of": {"calculation": "magnetocrystalline anisotropy", "settings": {"functional": "r2SCAN", "self-consistent": false}}, "method": {"name": "magnetocrystalline anisotropy, for the crystal as relaxed in r²SCAN", "program": "dft"}, "notes": ["The remaining notes are on the crystal's structure and ground state.", "The ground state's two gaps alone don't show whether spin–orbit coupling has inverted the bands.", "With spin–orbit coupling a gap in r²SCAN is usually too narrow, unless the bands are inverted, so it needn't be nearer the real one than the gap without.", "The magnetic orders were compared without spin–orbit coupling, which is strong on Ru and Ir, and can change which is lowest.", "r²SCAN can choose the wrong magnetic order, or give one to a crystal that really has none."], "caution": "The crystal's structure or ground state is in some doubt; see the notes after the results.", "structure": {"cell": {"a": 5.289, "c": 5.586}, "sites": [["Ba", "1a", 0, 0, 0], ["Ru", "1d", "1/3", "2/3", 0.5], ["Ir", "1f", "2/3", "1/3", 0.5], ["O", "6l", 0.0018, 0.3897, 0.6896]], "relaxed_in": "r²SCAN", "starting_structure": "a calculated one from the Alexandria database"}, "ground_state": {"method": "r²SCAN", "program": "dft", "energy_above_hull_meV_per_atom": 14, "magnetic_order": "antiferromagnetic"}, "notes_on_the_results": {"notes": ["The anisotropy is not settled, since the spins' response to spin–orbit coupling could not be solved in second variation. Self-consistent runs, which don't need that response, weren't made.", "The remaining notes are on the crystal's structure and ground state.", "Without a U, the gap in r²SCAN of a compound with moments on an open d shell can be several times too narrow."]}, "run_times": {"this_calculation": ["r²SCAN single point with force-theorem magnetic anisotropy, stopped by an error (18 atoms, 75 k-points, spin-polarised): 44 s on 16 vCPUs (AMD EPYC).", "r²SCAN single point (18 atoms, 75 k-points, spin-polarised): 35 s on 4 vCPUs (AMD EPYC).", "pymatgen, Ewald sums of magnetic dipoles: 1 s on 4 vCPUs (AMD EPYC).", "Together these used 14 vCPU-minutes."]}}